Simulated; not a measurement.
{"capacitor": "A film of wurtzite Al₀.₆₇Sc₀.₃₃N (0001), 8 cation planes thick, at the polar bulk's lattice, between Al(111) electrodes, with 1 N removed and 1 O added for each outermost cation at the top face", "model": "It's a periodic stack at 0 K, which starts as one domain with abrupt, coherent interfaces, though the search may move their outermost anions. One slab of the electrode joins the film's top to the next image's bottom, which shorts the capacitor. The cell's area is 27.6 Å², each plane has 3 of the film's cations, and the electrodes are strained onto it. The alloy is one ordered arrangement, with the same composition in every layer, and its rarer cations in zigzag chains of neighbours across the film, so its gap can differ from a random alloy's. Unless a change is named, the film starts stoichiometric, in whole bilayers. Polarisation is counted from the flat, layered form's, so it points to the metal-polar face.", "method": "Plane-wave PAW DFT in VASP 6.6.1 at 520 eV, with 6 irreducible k-points, Gaussian smearing of 0.15 eV and no spin. For each face the learned potential PET-MAD proposed structures, from a basin-hopping search of the registry and the outermost atoms' places, at one orientation of the electrode. Where it found several low ones, they were ranked by three DFT steps each, in a film of 6 cation planes whose middle was held as in the bulk. The whole stack's atoms and its third cell vector were then relaxed in r²SCAN+rVV10, with PET-MAD proposing the steps. Every other method is a single point on that structure. A barrier is the distance from the Fermi level to the film's band edge, extrapolated to its outermost cations along the straight line of the electrostatic potential at its middle's atoms, whose slope is the field. In a polar (001) fluorite that line is fitted with a tail from each face, which falls to 31% a plane, so its field is the one that the middle would have without the faces' distortions. r²SCAN+rVV10's edges are those of a crystal that repeats the film's middle, on a Γ-centred mesh and without spin–orbit coupling. Each other method's edges are those, moved by its difference from r²SCAN+rVV10 in the bulk. r²SCAN+rVV10, PBEsol, LDA and RPBE, whose gaps are too small, are each self-consistent in the whole stack, as is TASK, whose gap is wider. The values with HSE06's edges keep r²SCAN+rVV10's potential and Fermi level in the stack. The polarisation is the Berry phase of the crystal that repeats the middle, and the displacement field adds the electrons' response to the film's field, by PBEsol's optical permittivity. A layer's offset is null where it lacks a fifth or more of the bulk's anions. A contact is a pair within 1.2 times the sum of its covalent radii, and isn't a bond where anions lie between two metals.", "known_errors": "These ideal interfaces miss our marks against measured ones, which are rough, oxidised and full of defects. Our 52 barriers with HSE06's edges are a mean of 0.6 eV (28%) off, counting three that we couldn't calculate as wholly wrong, and their changes between electrodes 0.47 eV (94%), with 71% of signs right. In GaN the Fermi level always came out too near the valence band, by up to 1.2 eV. In our own tests, HSE06 in the whole stack differed from its edges alone by a mean of 0.15 eV, and by up to 0.7 (25%). An electrode twice as thick moved two stacks' barriers by up to 0.07 eV (3%), and Quantum ESPRESSO matched VASP's PBEsol barriers to a mean of 0.01 eV (under 1%). The barriers' changes on switching also miss our mark. Eight are a mean of 0.7 eV (130%) from measured ones, which is worse than guessing no change. SrRuO₃'s screening length on BaTiO₃ is 2.1 and 3.4 times two measured ones. An electrode twice as thick moved two stacks' changes by 0.05 eV (14 and 10%). The four built-in voltages that we checked against measurements were a mean of 1.3 V (about 190%) off, and two had the wrong sign. These energies have no measured values to be checked against. Faces of nearly the same energy can have very different barriers, and the search can miss a lower one. Between HfO₂, Hf₀.₅Zr₀.₅O₂ and ZrO₂ on one electrode, beyond the usual shift between those films, 30% of the barriers differed by over 0.25 eV (14% of their mean), and the worst by 2.5 eV, which can reverse the change on switching. So such a difference may come from the face that was found, and not from the film or electrode.", "numerical_checks": {"polarised_upwards": "The relaxation took 8 DFT points, and left a largest force of 0.024 eV/Å. A single point with spin ended with no moment over 0.05 µB. A finer k-mesh moves PBEsol's barriers by up to 0.021 eV (0.8% of its gap), and the voltage across the film from -0.984 to -0.957 V (by 3%).", "polarised_downwards": "The relaxation took 5 DFT points, and left a largest force of 0.024 eV/Å. A single point with spin ended with no moment over 0.05 µB. A finer k-mesh moves PBEsol's barriers by up to 0.011 eV (0.4% of its gap), and the voltage across the film from -0.459 to -0.460 V (by 0%)."}, "doubts": ["Some of these results are doubtful; see the notes after them."], "the_film's_bulk": {"lattice": "stress-free", "atoms_in_its_cell": 12, "that_cell's_r²SCAN+rVV10_edges_A": [5.636, 5.657, 4.96], "angles_deg": [90.0, 90.0, 119.9], "gaps_eV": {"r²SCAN+rVV10": 3.28, "PBEsol": 2.8, "LDA": 2.75, "RPBE": 2.94, "TASK": 3.93, "HSE06": 4.2}, "the_polar_phase's_r²SCAN+rVV10_polarisation_across_the_film_uC_per_cm2": 106.3, "its_PBEsol_optical_permittivity": 5.7}, "the_electrodes": {"crystal": "fcc Al", "face": "Al(111)", "r²SCAN+rVV10_bulk_a_b_c_A": [3.984, 3.984, 3.984], "principal_strains_to_fit_the_film_percent": [0.5, 0.0], "atomic_planes": 5, "atoms_in_its_first_plane": {"Al": 4}}, "on_switching": {"about": "Each polarity has its own lowest interfaces, so these include any change in their bonding or registry, which a real electrode may not follow. The effective screening length is ε₀ times the barrier's change over the displacement field's, and is negative where that bonding outweighs the imperfect screening.", "the_bottom_electrode": {"electron_barrier_with_the_polarisation_pointing_away_less_towards_it_eV": {"r²SCAN+rVV10": -0.45, "PBEsol": -0.35, "LDA": -0.32, "RPBE": -0.39, "TASK": -0.56, "the_methods_agree_in_sign": "yes", "PBEsol_on_a_finer_k-mesh": -0.37}, "r²SCAN+rVV10_effective_screening_length_A": -0.019}, "the_top_electrode": {"electron_barrier_with_the_polarisation_pointing_away_less_towards_it_eV": {"r²SCAN+rVV10": 1.1, "PBEsol": 0.88, "LDA": 0.82, "RPBE": 0.98, "TASK": 1.38, "the_methods_agree_in_sign": "yes", "PBEsol_on_a_finer_k-mesh": 0.87}, "r²SCAN+rVV10_effective_screening_length_A": 0.047}, "built-in_voltage_as_the_top's_electron_barrier_less_the_bottom's_interpolated_to_no_displacement_field_V": {"r²SCAN+rVV10": -0.88, "PBEsol": -0.74, "LDA": -0.72, "RPBE": -0.78, "TASK": -1.02, "the_methods_agree_in_sign": "yes"}, "mean_of_the_two_electron_barriers_upwards_less_downwards_eV": {"r²SCAN+rVV10": -0.77, "PBEsol": -0.61, "LDA": -0.57, "RPBE": -0.69, "TASK": -0.97, "the_methods_agree_in_sign": "yes"}, "energy_polarised_upwards_less_downwards_J_per_m2": {"r²SCAN+rVV10": 0.39, "PBEsol": 0.24, "LDA": 0.11, "RPBE": 0.54, "the_methods_agree_in_sign": "yes", "PBEsol_on_a_finer_k-mesh": 0.24}, "r²SCAN+rVV10_voltage_on_the_top_electrode_that_would_make_both_equally_stable_to_first_order_V": -0.19}, "what_the_change_does": {"about": "These are against the same capacitor with no change. The changed face was searched afresh, so they include any change in its reconstruction or registry, which can outweigh a small change's own effect. The N goes to N₂ and the O comes from O₂ at 0 K, with no zero-point energy or correction of the molecule's binding.", "without_the_change": "It stays polar, with 101% of the bulk's polarisation across its middle.", "polarised_upwards": {"outcome": "It stays polar, with 93% of the bulk's polarisation across its middle.", "shift_of_the_top's_electron_barrier_eV": {"r²SCAN+rVV10": -1.61, "PBEsol": -1.34, "LDA": -1.28, "RPBE": -1.44, "TASK": -1.89, "the_methods_agree_in_sign": "yes"}, "energy_of_the_change_eV_for_each_atom_replaced": {"r²SCAN+rVV10": -2.2, "PBEsol": -2.14, "LDA": -2.24, "RPBE": -2.14, "the_methods_agree_in_sign": "yes", "PBEsol_on_a_finer_k-mesh": -2.13}}, "polarised_downwards": {"outcome": "It stays polar, with 103% of the bulk's polarisation across its middle.", "shift_of_the_top's_electron_barrier_eV": {"r²SCAN+rVV10": -0.35, "PBEsol": -0.34, "LDA": -0.34, "RPBE": -0.32, "TASK": -0.31, "the_methods_agree_in_sign": "yes"}, "energy_of_the_change_eV_for_each_atom_replaced": {"r²SCAN+rVV10": -2.42, "PBEsol": -2.28, "LDA": -2.3, "RPBE": -2.45, "the_methods_agree_in_sign": "yes", "PBEsol_on_a_finer_k-mesh": -2.27}}}, "polarised_upwards": {"outcome": "It stays polar, with 93% of the bulk's polarisation across its middle.", "between_the_outermost_cation_planes_A": 17.55, "barriers_at_the_bottom_and_top_eV": {"HSE06's edges on r²SCAN+rVV10's line-up": {"for_electrons": [1.04, -0.14], "for_holes": [2.88, 4.06]}, "r²SCAN+rVV10": {"for_electrons": [0.7, -0.47], "for_holes": [2.3, 3.48]}, "PBEsol": {"for_electrons": [0.51, -0.47], "for_holes": [2.01, 2.99]}, "LDA": {"for_electrons": [0.48, -0.47], "for_holes": [1.99, 2.94]}, "RPBE": {"for_electrons": [0.6, -0.45], "for_holes": [2.06, 3.11]}, "TASK": {"for_electrons": [1.0, -0.4], "for_holes": [2.65, 4.04]}, "PBEsol_on_a_finer_k-mesh": {"for_electrons": [0.51, -0.45], "for_holes": [2.01, 2.97]}}, "upward_field_in_the_film_MV_per_cm": {"r²SCAN+rVV10": -6.7, "PBEsol": -5.6, "LDA": -5.4, "RPBE": -6.0, "TASK": -7.9}, "r²SCAN+rVV10_in_the_middle": {"upward_polarisation_of_its_structure_at_no_field_uC_per_cm2": 98.3, "upward_displacement_field_uC_per_cm2": 94.9, "strain_across_the_film_percent": -0.8}, "r²SCAN+rVV10_cation_planes_from_the_bottom": {"height_A": [0.0, 2.47, 4.94, 7.4, 9.86, 12.32, 14.76, 17.55], "cations'_offset_above_their_layer's_anions_A": [0.44, 0.46, 0.46, 0.46, 0.46, 0.46, 0.44, null], "that_offset_in_the_bulk_A": [0.5, 0.5, 0.5, 0.5, 0.5, 0.5, 0.5, 0.5], "states_at_the_Fermi_level_per_eV_and_cation": [0.027, 0.004, 0.0012, 0.0013, 0.0027, 0.0058, 0.014, 0.21], "cations'_mean_Bader_charge_e": [2.22, 2.23, 2.23, 2.23, 2.23, 2.23, 2.24, 1.4]}, "r²SCAN+rVV10_interfaces": {"bottom": {"outermost_cations_to_the_electrode's_first_plane_A": 2.56, "that_plane's_buckling_A": 0.89, "outermost_non-metals'_heights_beyond_those_cations_A": {"N": [0.26, 0.53, 0.54]}, "contacts_from_the_film_to_the_electrode": [{"pair": "N–Al", "per_nm2": 10.9, "shortest_and_mean_A": [1.94, 1.97]}, {"pair": "Sc–Al", "per_nm2": 14.5, "shortest_and_mean_A": [2.92, 3.21]}], "Bader_charge_of_the_electrode's_nearer_half_e_per_nm2": 5.21, "outermost_non-metals'_mean_Bader_charges_e": {"N": -2.29}, "search": "PET-MAD relaxed 192 structures, and DFT tried 4. In J/m² over the chosen one they had 0.00, 0.16, 0.41, 0.45 in r²SCAN+rVV10, roughly, and 0.00, 0.07, 0.30, 0.31 on PET-MAD."}, "top": {"outermost_cations_to_the_electrode's_first_plane_A": 2.37, "that_plane's_buckling_A": 0.06, "outermost_non-metals'_heights_beyond_those_cations_A": {"O": [-0.91, -0.91, -0.85]}, "contacts_from_the_film_to_the_electrode": [{"pair": "Al–Al", "per_nm2": 14.5, "shortest_and_mean_A": [2.52, 2.73]}, {"pair": "Sc–Al", "per_nm2": 10.9, "shortest_and_mean_A": [2.83, 2.85]}], "Bader_charge_of_the_electrode's_nearer_half_e_per_nm2": -1.25, "outermost_non-metals'_mean_Bader_charges_e": {"O": -1.7}, "search": "PET-MAD relaxed 192 structures, and DFT tried 2. In J/m² over the chosen one they had 0.00, 0.02 in r²SCAN+rVV10, roughly, and 0.00, 0.10 on PET-MAD."}}, "r²SCAN+rVV10_structure": {"formula": "N21Sc8Al36O3", "cell_A": [[5.636, 0.0, 0.0], [-2.818, 4.905, 0.0], [1.732, -0.328, 31.976]], "atoms_x_y_z_A": "Al 1.47 0.78 -5.15; Al 2.78 3.18 -5.14; Al 4.21 0.84 -5.13; Al -0.01 3.25 -4.74; Al 2.84 4.82 -3.15; Al 4.27 2.09 -2.43; Al 1.55 2.60 -2.42; Al -0.37 4.87 -2.25; N 4.55 1.79 -0.54; N 1.72 2.99 -0.53; N -0.73 4.83 -0.26; Sc 2.74 4.84 -0.23; Al 2.82 1.62 0.11; Al 0.00 3.14 0.12; N 2.89 1.72 1.98; N 0.07 3.04 1.99; N 2.64 4.84 2.08; Sc -0.92 4.84 2.37; Al 4.67 1.59 2.52; Al 1.85 3.17 2.52; N 1.78 3.06 4.41; N 4.60 1.70 4.42; N -0.82 4.83 4.61; Sc 2.74 4.83 4.89; Al 0.00 3.15 4.97; Al 2.81 1.61 4.97; N 0.08 3.05 6.87; N 2.89 1.71 6.87; N 2.66 4.84 7.09; Sc -0.88 4.84 7.33; Al 4.67 1.62 7.44; Al 1.85 3.15 7.44; N 4.59 1.72 9.33; N 1.77 3.05 9.33; N -0.81 4.84 9.55; Sc 2.73 4.84 9.78; Al 0.00 3.15 9.90; Al 2.81 1.61 9.90; N 0.08 3.05 11.79; N 2.89 1.72 11.79; N 2.66 4.83 12.02; Sc -0.88 4.83 12.23; Al 4.66 1.62 12.36; Al 1.85 3.15 12.37; N 4.58 1.73 14.25; N 1.77 3.03 14.26; N -0.78 4.83 14.45; Sc 2.75 4.84 14.64; Al 0.00 3.16 14.82; Al 2.82 1.60 14.82; O 2.90 1.82 16.64; O 0.12 2.94 16.64; O 2.46 4.83 16.69; Al 1.83 3.19 17.43; Sc -1.01 4.76 17.57; Al 4.60 1.54 17.63; Al -1.08 3.07 19.89; Al 3.24 0.56 19.90; Al 0.41 0.64 19.94; Al 1.76 3.03 19.95; Al 3.18 2.21 22.21; Al 1.76 4.63 22.22; Al 0.35 2.19 22.23; Al -1.05 4.66 22.31; Al 4.56 1.32 24.49; Al 3.15 3.76 24.60; Al 0.35 3.77 24.60; Al 1.74 1.36 24.61"}}, "polarised_downwards": {"outcome": "It stays polar, with 103% of the bulk's polarisation across its middle.", "between_the_outermost_cation_planes_A": 17.5, "barriers_at_the_bottom_and_top_eV": {"HSE06's edges on r²SCAN+rVV10's line-up": {"for_electrons": [1.49, 0.96], "for_holes": [2.83, 3.36]}, "r²SCAN+rVV10": {"for_electrons": [1.15, 0.62], "for_holes": [2.26, 2.78]}, "PBEsol": {"for_electrons": [0.86, 0.4], "for_holes": [2.06, 2.51]}, "LDA": {"for_electrons": [0.8, 0.35], "for_holes": [2.07, 2.53]}, "RPBE": {"for_electrons": [0.99, 0.53], "for_holes": [2.07, 2.53]}, "TASK": {"for_electrons": [1.56, 0.98], "for_holes": [2.49, 3.07]}, "PBEsol_on_a_finer_k-mesh": {"for_electrons": [0.87, 0.41], "for_holes": [2.04, 2.5]}}, "upward_field_in_the_film_MV_per_cm": {"r²SCAN+rVV10": -3.0, "PBEsol": -2.6, "LDA": -2.6, "RPBE": -2.6, "TASK": -3.3}, "r²SCAN+rVV10_in_the_middle": {"upward_polarisation_of_its_structure_at_no_field_uC_per_cm2": -109.4, "upward_displacement_field_uC_per_cm2": -110.9, "strain_across_the_film_percent": 0.3}, "r²SCAN+rVV10_cation_planes_from_the_bottom": {"height_A": [0.0, 2.52, 4.99, 7.48, 9.96, 12.45, 14.95, 17.5], "cations'_offset_above_their_layer's_anions_A": [-0.56, -0.51, -0.51, -0.52, -0.52, -0.53, -0.53, null], "that_offset_in_the_bulk_A": [-0.5, -0.5, -0.5, -0.5, -0.5, -0.5, -0.5, -0.5], "states_at_the_Fermi_level_per_eV_and_cation": [0.048, 0.0066, 0.00055, 0.00013, 7.6e-05, 0.00042, 0.0024, 0.074], "cations'_mean_Bader_charge_e": [2.05, 2.23, 2.23, 2.23, 2.23, 2.22, 2.23, 2.25]}, "r²SCAN+rVV10_interfaces": {"bottom": {"outermost_cations_to_the_electrode's_first_plane_A": 2.68, "that_plane's_buckling_A": 0.06, "outermost_non-metals'_heights_beyond_those_cations_A": {"N": [-0.57, -0.57, -0.52]}, "contacts_from_the_film_to_the_electrode": [{"pair": "Al–Al", "per_nm2": 3.6, "shortest_and_mean_A": [2.73, 2.73]}, {"pair": "Sc–Al", "per_nm2": 10.9, "shortest_and_mean_A": [3.06, 3.11]}], "Bader_charge_of_the_electrode's_nearer_half_e_per_nm2": -3.14, "outermost_non-metals'_mean_Bader_charges_e": {"N": -2.24}, "search": "PET-MAD relaxed 192 structures, and DFT tried 2. In J/m² over the chosen one they had 0.01, 0.00 in r²SCAN+rVV10, roughly, and -0.04, 0.00 on PET-MAD."}, "top": {"outermost_cations_to_the_electrode's_first_plane_A": 3.22, "that_plane's_buckling_A": 0.09, "outermost_non-metals'_heights_beyond_those_cations_A": {"O": [0.0, 0.26, 0.27]}, "contacts_from_the_film_to_the_electrode": [{"pair": "Sc–Al", "per_nm2": 7.2, "shortest_and_mean_A": [3.05, 3.17]}], "Bader_charge_of_the_electrode's_nearer_half_e_per_nm2": -1.38, "outermost_non-metals'_mean_Bader_charges_e": {"O": -1.65}, "search": "PET-MAD relaxed 192 structures, and DFT tried 4. In J/m² over the chosen one they had 0.02, 0.00, 0.02, 0.28 in r²SCAN+rVV10, roughly, and -0.01, 0.00, 0.01, 0.15 on PET-MAD."}}, "r²SCAN+rVV10_structure": {"formula": "Sc8Al36N21O3", "cell_A": [[5.636, 0.0, 0.0], [-2.818, 4.905, 0.0], [-0.629, -2.325, 32.727]], "atoms_x_y_z_A": "Al 0.82 3.54 -7.34; Al -0.58 1.10 -7.34; Al 2.22 1.10 -7.34; Al -2.00 3.54 -7.33; Al 3.65 0.25 -5.03; Al 0.81 0.25 -5.00; Al 2.25 2.70 -4.98; Al -0.59 2.71 -4.98; Al -0.59 4.37 -2.70; Al 2.24 4.30 -2.68; Al 0.85 1.88 -2.68; Al 3.71 1.89 -2.64; Sc 3.60 0.11 -0.04; Al 3.62 3.36 0.00; Al 0.80 1.74 0.04; N 0.01 0.09 0.52; N 2.61 1.87 0.57; N -0.22 3.24 0.57; Al 2.67 1.77 2.47; Al -0.16 3.34 2.47; Sc 5.54 0.10 2.63; N 3.44 0.10 2.94; N 0.89 1.90 3.07; N 3.71 3.21 3.08; Al 0.81 1.79 4.95; Al 3.63 3.32 4.96; Sc 3.53 0.10 5.07; N 0.00 0.10 5.37; N 2.58 1.89 5.58; N -0.24 3.22 5.58; Al 2.66 1.79 7.45; Al -0.16 3.32 7.45; Sc 5.56 0.10 7.54; N 3.46 0.10 7.86; N 3.70 3.22 8.06; N 0.88 1.89 8.06; Al 3.62 3.32 9.94; Al 0.80 1.79 9.94; Sc 3.53 0.10 10.02; N -0.01 0.11 10.32; N 2.58 1.89 10.56; N -0.24 3.23 10.56; Sc 5.56 0.11 12.45; Al 2.66 1.79 12.45; Al -0.16 3.33 12.45; N 3.49 0.11 12.85; N 3.69 3.25 13.04; N 0.87 1.86 13.04; Al 3.62 3.37 14.92; Al 0.80 1.75 14.93; Sc 3.61 0.11 15.02; N -0.22 3.23 15.47; N 2.60 1.89 15.48; N 0.02 0.10 15.49; Al -0.17 3.34 17.31; Al 2.64 1.77 17.32; O 3.38 0.10 17.51; O 0.91 1.97 17.76; O 3.72 3.15 17.78; Sc 5.54 0.10 17.88; Al 1.59 0.40 20.69; Al 4.42 0.42 20.70; Al 2.97 2.86 20.73; Al 0.17 2.87 20.78; Al 2.99 4.51 23.03; Al 0.18 4.52 23.06; Al 1.58 2.05 23.07; Al 4.39 2.05 23.08"}}, "notes_on_the_results": {"doubts": ["With the film polarised upwards, the bottom electrode's plane 1, counted from the film, rearranged, with atoms 0.4 Å (rms) from its crystal's sites.", "With the film polarised upwards, in r²SCAN+rVV10 a band edge at a face is past the Fermi level, so carriers have spilled into the film. ", "In the capacitor that it's compared with, the bottom electrode's plane 1, counted from the film, rearranged, with atoms 0.4 Å (rms) from its crystal's sites."]}, "run_times": ["r²SCAN+rVV10 relaxation of the film's bulk crystal in VASP (12 atoms): 1,844 s on 32 vCPUs (AMD EPYC).", "r²SCAN+rVV10, PBEsol, LDA, RPBE, TASK band edges of the film's bulk crystal in VASP (12 atoms): 82 s on 32 vCPUs (Intel Xeon).", "HSE06 band edges of the film's bulk crystal in VASP (12 atoms): 927 s on 32 vCPUs (AMD EPYC).", "r²SCAN+rVV10 Berry phases and PBEsol optical permittivity of the film's bulk crystal in VASP (12 atoms): 672 s on 32 vCPUs (AMD EPYC).", "r²SCAN+rVV10 relaxation of an electrode's bulk crystal in VASP (4 atoms): 194 s on 16 vCPUs (AMD EPYC).", "r²SCAN+rVV10 relaxation and single points of a molecule in VASP, 2 runs (2 atoms): 178 to 313 s each on 16 vCPUs (AMD EPYC).", "search for an interface's structure with the learned potential PET-MAD, 4 runs (44 atoms): 185 to 263 s each on 32 vCPUs (AMD EPYC, Intel Xeon).", "first relaxation of a capacitor with the learned potential PET-MAD, 14 runs (56 to 68 atoms): 13 to 21 s each on 8 vCPUs (AMD EPYC, Intel Xeon).", "r²SCAN+rVV10 relaxation of a capacitor in VASP, with steps from PET-MAD, 14 runs (56 to 68 atoms): 546 to 1,674 s each on 32 vCPUs (AMD EPYC, Intel Xeon).", "r²SCAN+rVV10 single point of a capacitor in VASP, with Bader charges by critic2, 3 runs (68 atoms): 266 to 370 s each on 32 vCPUs (AMD EPYC, Intel Xeon).", "PBEsol, LDA, RPBE single points of a capacitor in VASP, 3 runs (68 atoms): 239 to 370 s each on 32 vCPUs (AMD EPYC).", "PBEsol single point of a capacitor in VASP, 3 runs (68 atoms): 233 to 325 s each on 32 vCPUs (AMD EPYC).", "r²SCAN+rVV10 single point of a capacitor with spin in VASP, 3 runs (68 atoms): 531 to 978 s each on 32 vCPUs (AMD EPYC, Intel Xeon).", "TASK single point of a capacitor in VASP, 3 runs (68 atoms): 276 to 329 s each on 32 vCPUs (AMD EPYC, Intel Xeon).", "r²SCAN+rVV10 band edges and Berry phase of a crystal that repeats the film's middle in VASP, 3 runs (12 atoms): 90 to 107 s each on 32 vCPUs (AMD EPYC)."]}